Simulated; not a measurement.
{"formula": "Cu3Au4Al2", "space_group": "C2/m", "property": "plasma frequency and Fermi velocity", "method": {"name": "r²SCAN", "program": "The DFT code and BoltzTraP2 26.3.1", "known_error": "In our tests on 28 metals, its plasma frequencies missed the measured ones by 13% in the median and were mostly too high, most of all in the magnets Fe and FeSn, at 1.7 and 2.6 times the measured."}, "notes": ["BoltzTraP2 interpolated the bands from 9576 irreducible k-points. The sums over the Fermi surface are at 300 K, without spin–orbit coupling. The plasma frequency is Drude's, unscreened. All electrons are taken to have one mean free path λ, which isn't calculated. Correlations that make electrons heavier are left out."], "structure": {"cell": {"a": 8.222, "b": 4.044, "c": 8.159, "beta": 101.45}, "sites": [["Cu", "2a", 0, 0, 0], ["Cu", "4i", 0.3376, 0, 0.454], ["Au", "4i", 0.0157, 0, 0.3325], ["Au", "4i", 0.3362, 0, 0.1129], ["Al", "4i", 0.3234, 0, 0.771]], "relaxed_in": "r²SCAN", "starting_structure": "a calculated one from the Alexandria database"}, "values": {"plasma_frequency_eV": 8.19, "rms_fermi_velocity_1e5_m_per_s": 11.8, "resistivity_times_mean_free_path_1e-16_ohm_m2": 8.76, "lowest_plasma_frequency_eV": 7.83, "highest_plasma_frequency_eV": 8.65, "resistivity_times_mean_free_path_along_best_axis_1e-16_ohm_m2": 7.98, "resistivity_times_mean_free_path_along_worst_axis_1e-16_ohm_m2": 9.4}, "ground_state": {"method": "r²SCAN", "program": "dft", "energy_above_hull_meV_per_atom": 16, "magnetic_order": "none"}, "notes_on_the_results": {"notes": ["The plasma frequency is 8.65 eV at 5° from a, 8.08 along b and 7.83 at 5° from the normal to the ab plane, with a root mean square of 8.19. On their own k-mesh, these sums have 0.27 states per eV and atom at the Fermi level.", "The resistivity times λ is 7.98 × 10⁻¹⁶ Ω m² at 3° from a, 9.03 along b and 9.40 at 3° from the normal to the ab plane, with a harmonic mean of 8.76."]}, "run_times": {"this_property": ["r²SCAN single point with band energies, 20 runs (9 atoms, 320 k-points): from 12 s (bands at 164 k-points) to 29 s (bands at 1,100 k-points) on 16 vCPUs (AMD EPYC), summing to 6.3 min.", "BoltzTraP2, band interpolation and Boltzmann transport, 3 runs (9 atoms, 6 bands): from 9 s (164 irreducible k-points) to 18 s (1,214 irreducible k-points) on 4 vCPUs (AMD EPYC), summing to 38 s.", "BoltzTraP2, band interpolation and Boltzmann transport, 2 runs (9 atoms, 6 bands): 44 s (3,302 irreducible k-points) and 5.8 min (9,576 irreducible k-points) on 32 vCPUs (AMD EPYC).", "Together these used 5.2 vCPU-hours."]}}